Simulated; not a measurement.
{"formula": "YFe4Zn8", "space_group": "I4/mmm", "property": "relaxed structure and formation energy", "method": {"name": "r²SCAN", "program": "dft", "known_error": "On magnetic metals in our tests, it missed measured formation enthalpies by 0.08 eV per atom and volumes by 2% on average. Its competing phases and elements may have used any of our builds. Put on one zero, their energies agreed within 0.13 meV per atom in nine of ten, but about one magnetic run in fifty ended in another state."}, "notes": ["A learned potential took the relaxation's first steps, and DFT finished it. No distortion of lower symmetry was looked for, except any that an order of spins or orbitals brings, so the crystal may be unstable against one.", "The hull is built from a list of measured and predicted phases of these elements, in the same method. Most of those were relaxed by a learned potential and then loosely by DFT, which in a few left the potential's cell as it was.", "In our tests the cohesive energies of 22 transition metals missed by 0.4 eV per atom on average, and a compound carries its elements' errors in proportion.", "The states at the Fermi level are averaged over about 0.1 eV.", "A label such as Zn1 counts that element's sites, in the structure's order.", "The formation energy is relative to hcp Y (ferromagnetic in r²SCAN, unlike the real metal; the moments lower that metal by about 40 meV per Y atom), ferromagnetic bcc Fe and hcp Zn.", "Our list of phases has no other structure of this formula, so none was compared.", "r²SCAN puts the magnetic metals Cr, Fe and Co too low in energy beside many of their compounds, so one that has been made can seem unstable, most of all where that element is among its competing phases. In our tests, the formation energies of CoSb, Co₂P, Zr₂Co, HfCo₂, FeGe, FeSi and Cr₃Si lay about 0.1 to 0.2 eV per atom above measured ones, but those of Pt's alloys with Cr or Fe (CrPt₃, FePt, FePt₃ and Fe₃Pt) lay about as far below.", "r²SCAN can give a metal moments that are too large, or that the real one lacks, and can choose the wrong order."], "values": {"formation_energy_eV_per_atom": -0.089, "energy_above_hull_meV_per_atom": 112, "cohesive_energy_eV_per_atom": 2.75, "band_gap_eV": 0.0, "states_at_fermi_level_per_eV_per_atom": 0.59, "unenhanced_sommerfeld_coefficient_mJ_per_K2_per_mol_of_atoms": 1.38, "density_g_per_cm3": 7.3, "volume_Å3_per_atom": 14.63, "magnetic_order": "antiferromagnetic", "kind_of_order_is_decided_in_this_method": true, "net_moment_μB_per_formula_unit": 0.0, "dimensions_of_bonding": 3, "is_polar": false, "nearest_neighbours_Å": {"Fe–Fe": 2.5, "Fe–Zn": 2.52, "Y–Zn": 2.99}, "neighbours": {"Y": "12 Zn (4 at 2.99 and 8 at 3.20 Å) and 8 Fe at 3.33 Å", "Fe": "2 Fe at 2.50 Å, 8 Zn (4 at 2.52 and 4 at 2.64 Å) and 2 Y at 3.33 Å [icosahedron]", "Zn1": "4 Fe at 2.64 Å, 9 Zn (2 at 2.69, 3 at 2.74 and 4 at 3.16 Å) and 1 Y at 2.99 Å", "Zn2": "4 Fe at 2.52 Å, 6 Zn (2 at 2.69, 2 at 2.74 and 2 at 2.82 Å) and 2 Y at 3.20 Å [distorted icosahedron]"}, "lowest_mixture_of_other_formulas": [{"formula": "Y2Zn17", "space_group": "R-3m", "share_of_atoms": 0.418, "formation_energy_eV_per_atom": -0.283, "structure_is_from": "the Materials Project"}, {"formula": "Fe", "share_of_atoms": 0.308}, {"formula": "Y3Zn22", "space_group": "I4_1/amd", "share_of_atoms": 0.275, "formation_energy_eV_per_atom": -0.3, "structure_is_by_analogy": true}], "energy_above_that_mixture_meV_per_atom": 112}, "structure": {"cell": {"a": 8.721, "c": 5}, "sites": [["Y", "2a", 0, 0, 0], ["Fe", "8f", 0.25, 0.25, 0.25], ["Zn", "8i", 0.3431, 0, 0], ["Zn", "8j", 0.2717, 0.5, 0]], "relaxed_in": "r²SCAN", "before_relaxation": {"source": "a calculated one from the Alexandria database", "space_group": "I4/mmm", "cell": {"a": 8.745, "c": 4.998}, "sites": [["Y", "2a", 0, 0, 0], ["Fe", "8f", 0.25, 0.25, 0.25], ["Zn", "8i", 0.3388, 0, 0], ["Zn", "8j", 0.2736, 0.5, 0]]}}, "run_times": {"relaxation_and_ground_state": ["The learned potential PET-OMat, first guess at the structure, which DFT may not use (13 atoms): 9 s on 4 vCPUs (AMD EPYC).", "r²SCAN single point, 3 runs (13 atoms): from 27 s (256 k-points, light settings) to 57 s (256 k-points, spin-polarised, light settings) on 4 vCPUs (Intel Xeon), summing to 1.9 min.", "r²SCAN single point, 11 runs (spin-polarised): from 18 s (13 atoms, 256 k-points, light settings) to 95 s (26 atoms, 128 k-points, light settings) on 16 vCPUs (Intel Xeon), summing to 8.0 min.", "r²SCAN relaxation, 3 runs (13 atoms, spin-polarised): from 21 s (180 k-points, 4 steps) to 28 s (500 k-points, 4 steps) on 16 vCPUs (Intel Xeon), summing to 76 s.", "r²SCAN single point with band energies (13 atoms, 500 k-points, bands at 224 k-points, spin-polarised): 58 s on 16 vCPUs (Intel Xeon).", "Together these used 2.9 vCPU-hours."]}}